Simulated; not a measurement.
{"formula": "Ca2CoB10", "space_group": "Pbam", "property": "magnetic ground state among collinear orders", "method": {"name": "r²SCAN", "program": "dft", "known_error": "On metals of V to Ni other than oxides and halides in our tests, it told rightly whether a magnet has a net moment or is an antiferromagnet in 82 of 96, made strong magnets' net moments 14% too large on average, and gave moments to 13 of 22 that have no magnetic order. Its competing phases and elements may have used any of our builds. Put on one zero, their energies agreed within 0.13 meV per atom in nine of ten, but about one magnetic run in fifty ended in another state."}, "notes": ["The moments are spins alone, and a site's is that within a sphere whose radius is about 0.4 of its atom's shortest bond.", "r²SCAN puts the magnetic metals Cr, Fe and Co too low in energy beside many of their compounds, so one that has been made can seem unstable, most of all where that element is among its competing phases.", "Plain r²SCAN's moments in the antiferromagnetic metals that we tested were about right where the measured ones are large, but 1 to 2 μB too high where those are about 2 μB or less. Plain r²SCAN also gives moments, small or large, to many metals that have no magnetic order."], "caution": "Some of these results are doubtful; see the notes after them.", "values": {"magnetic_order": "antiferromagnetic", "kind_of_order_is_decided_in_this_method": true, "net_moment_μB_per_formula_unit": 0.0, "site_moments_μB": {"Co": [0.87, -0.87]}, "list_of_orders": [{"order": "the ground state's order (spins opposed in all of the Co–Co pairs at 4.18 Å, all at 5.59 Å and half at 6.23 Å)", "energy_meV_per_magnetic_atom": -47}, {"order": "spins opposed in all of the Co–Co pairs at 4.18 Å, none at 5.59 Å and none at 6.23 Å", "energy_meV_per_magnetic_atom": -40}, {"order": "spins opposed in all of the Co–Co pairs at 4.18 Å, none at 5.59 Å and all at 6.23 Å", "energy_meV_per_magnetic_atom": -38}, {"order": "spins opposed in all of the Co–Co pairs at 4.18 Å, none at 5.59 Å and half at 6.23 Å", "energy_meV_per_magnetic_atom": -37}, {"order": "parallel spins", "energy_meV_per_magnetic_atom": 0}]}, "structure": {"cell": {"a": 5.59, "b": 11.144, "c": 4.176}, "sites": [["Ca", "4g", 0.1896, 0.3628, 0], ["Co", "2b", 0, 0, 0.5], ["B", "4h", 0.0245, 0.1853, 0.5], ["B", "4h", 0.1289, 0.541, 0.5], ["B", "4h", 0.1661, 0.6982, 0.5], ["B", "8i", 0.1963, 0.1123, 0.2023]], "relaxed_in": "r²SCAN", "starting_structure": "a calculated one from the Alexandria database"}, "ground_state": {"method": "r²SCAN", "program": "dft", "energy_above_hull_meV_per_atom": 19}, "notes_on_the_results": {"notes": ["By their coarse meshes of k-points, the list's energies can be several meV off.", "Spins are opposed in all of the Co–Co pairs at 4.18 Å and in all at 5.59 Å. The spins form (101) layers 1.7 Å apart, two up and two down.", "This is the lowest state found from nine collinear starts. The list's distances and energies, per Co, are from rougher runs with fewer k-points, on the structure relaxed from parallel spins. With the full k-points, and relaxed only where that promised a gain, this state lies 46 meV per Co below parallel spins. Relaxing this order promised next to no gain, so its structure is the one to which the parallel start relaxed. The list leaves out further states, from −7.4 up."]}}